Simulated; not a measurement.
{"formula": "HfAl2", "space_group": "P6_3/mmc", "property": "relaxed structure and ground state", "method": {"name": "r²SCAN0", "program": "dft", "in_general": "The crystal is relaxed with density functional theory in a plane-wave PAW code, using r²SCAN0, a hybrid of r²SCAN with a quarter of exact exchange, with spin. DFT starts from a learned potential's guess (PET-MAD or PET-OMat) where that lies near the starting structure, and from the starting structure too where the guess goes far. A few collinear magnetic orders are tried wherever a moment survives, and the relaxation keeps the starting symmetry unless such an order lowers it. All this is at 0 K, for perfectly ordered crystals, without zero-point energy, spin–orbit coupling, a Hubbard U or long-range dispersion forces. Here r²SCAN relaxes each crystal first and searches its magnetic orders. r²SCAN0 then relaxes it again on a coarser k-mesh, and its energy is corrected to the usual mesh by the change that r²SCAN shows between the two. In HSE06, where we tested it, that leaves an error of about 2 meV per atom in an insulator, and up to 20 in a metal. Where both functionals give a crystal no moments and a gap of over 0.15 eV, and r²SCAN shows that the coarser mesh displaces its structure, that is corrected in the same way."}, "notes": ["r²SCAN0 began from r²SCAN's result, and ran on a coarser k-mesh. Its energy is corrected to the usual mesh by the change that r²SCAN shows between the two, which in a metal leaves it uncertain by 5 to 20 meV per atom."], "values": {"volume_Å3_per_atom": 17.04, "density_g_per_cm3": 7.55, "formation_energy_eV_per_atom": -0.563, "band_gap_eV": 0.0, "magnetic_order": "none"}, "structure": {"cell": {"a": 5.235, "c": 8.614}, "sites": [["Hf", "4f", "1/3", "2/3", 0.0642], ["Al", "2a", 0, 0, 0], ["Al", "6h", 0.8285, 0.657, 0.25]], "relaxed_in": "r²SCAN0", "starting_structure": "a calculated one from the Materials Project", "before_relaxation": {"space_group": "P6_3/mmc", "cell": {"a": 5.221, "c": 8.656}, "sites": [["Hf", "4f", "1/3", "2/3", 0.0648], ["Al", "2a", 0, 0, 0], ["Al", "6h", 0.8293, 0.6586, 0.25]]}}, "notes_on_the_results": {"notes": ["Relaxed HfAl₂: space group P6_3/mmc, 12 atoms in the primitive cell, 17.04 Å³ per atom, 7.55 g/cm³", "Neighbours: Hf has 12 Al (9 at 3.07 and 3 at 3.08 Å) and 4 Hf (1 at 3.20 and 3 at 3.22 Å). Al1 has 6 Al at 2.66 Å and 6 Hf at 3.07 Å [icosahedron]. Al2 has 6 Al (2 at 2.54, 2 at 2.66 and 2 at 2.69 Å) and 6 Hf (4 at 3.07 and 2 at 3.08 Å) [icosahedron].", "Formation energy: −0.563 eV per atom, from hcp Hf (space group P6_3/mmc) and fcc Al (space group Fm-3m).", "Magnetism: no moments. No lower state with moments came from a search in r²SCAN.", "r²SCAN had relaxed the crystal to 17.08 Å³ per atom.", "Band gap (r²SCAN0): none, so it is a metal."]}, "run_times": {"this_calculation": ["r²SCAN single point, 6 runs (12 atoms): from 6 s (196 k-points, spin-polarised, light settings) to 16 s (600 k-points) on 4 vCPUs, summing to 57 s.", "r²SCAN single point (12 atoms, 600 k-points): 4 s on 16 vCPUs (AMD EPYC).", "r²SCAN relaxation (12 atoms, 245 k-points, 5 steps): 3 s on one H100 GPU.", "r²SCAN0 relaxation (12 atoms, 75 k-points, 6 steps): 3.1 min on 16 vCPUs (AMD EPYC).", "Together these used 54 vCPU-minutes and 3 s of an H100."]}}